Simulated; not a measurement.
{"formula": "Na9FeMo6O24", "space_group": "R-3", "property": "orbital make-up of the electronic states", "method": {"name": "r²SCAN+U (U = 2.5 eV on Fe and 2.7 eV on Mo), with Löwdin's projections of the states", "program": "our DFT code", "known_error": "In our tests on eleven compounds of Cr to Ni, VASP's U, which acts on other orbitals than our DFT code's, gave the d states 1 to 9 points more of the valence edge, in one made the lowest empty state another band's, and moved the d states' centre up by up to 0.4 eV and the anion's p down by up to 0.6 in the five where those were compared, while another choice of orbitals often changes a share by 10 to 60% of itself."}, "notes": ["Our DFT code projects the states on free atoms' orbitals, made orthogonal by Löwdin's method, and our own script averages over energy, so counts and shares are approximate.", "A shell's centre is the mean energy of the middle 80% of its filled states, over all its element's atoms, and its marks are the means around their 10% and 90% points. Its count includes its share of the bonds, so a formally empty shell has one too.", "What a shell has below the lowest energy that is counted, as in the 2s bands of N, O and F, is left out, so its count can be short.", "Energies are from the valence-band top, and states are counted down to −12 eV. A shell may have gaps between its marks, so its centre is a mean and needn't be a level. Weight in a distant band can pull a mark far out, and the centre too.", "The U lowers the filled states of the shell that it acts on and raises the empty ones, so these figures depend on its size.", "The shares of the highest filled and the lowest empty state are means over any states that are degenerate with them. Those within 0.3 eV can differ, since a flatter band nearby can outweigh that state.", "The rest of the states lies in shells that aren't named, such as most elements' outer s, or in no orbital, as between the atoms. Most metals' empty p shells aren't projected on, so their neighbours' counts and shares take in part of that weight.", "The remaining notes are on the crystal's structure and ground state.", "In our tests on oxides, the gap in r²SCAN with a U missed measured ones by 0.5 eV on average, and was about as often too wide as too narrow.", "r²SCAN+U can choose the wrong magnetic order, or give one to a crystal that really has none."], "caution": "The crystal's structure or ground state is in some doubt; see the notes after the results.", "structure": {"cell": {"a": 14.76, "c": 19.106}, "sites": [["Na", "18f", 0.0295, 0.2378, 0.2467], ["Na", "18f", 0.0299, 0.2378, 0.051], ["Na", "18f", 0.0281, 0.2536, 0.451], ["Fe", "6c", 0, 0, 0.257], ["Mo", "18f", 0.0057, 0.1962, 0.6365], ["Mo", "18f", 0.0324, 0.2069, 0.8549], ["O", "18f", -0.0018, 0.4009, 0.4926], ["O", "18f", 0.0244, 0.6411, 0.9876], ["O", "18f", 0.0548, 0.8272, 0.4464], ["O", "18f", 0.0554, 0.9261, 0.3167], ["O", "18f", 0.0754, 0.2076, 0.9406], ["O", "18f", 0.0702, 0.1336, 0.7973], ["O", "18f", 0.0832, 0.5571, 0.2943], ["O", "18f", 0.0886, 0.5623, 0.8122]], "relaxed_in": "r²SCAN+U (U = 2.5 eV on Fe and 2.7 eV on Mo)", "starting_structure": "a calculated one from the Materials Project"}, "values": {"filled_shells": {"Fe 3d": {"electrons_per_atom": 5.6, "centre_eV": -5.49, "lower_mark_eV": -6.5, "upper_mark_eV": -1.6}, "Mo 4d": {"electrons_per_atom": 3.4, "centre_eV": -3.56, "lower_mark_eV": -4.2, "upper_mark_eV": -2.8}, "O 2p": {"electrons_per_atom": 4.9, "centre_eV": -1.91, "lower_mark_eV": -3.9, "upper_mark_eV": -0.5}}, "shares_within_0.3_eV_of_the_valence_band_top_percent": {"O 2p": 91, "Fe 3d": 6, "Mo 4d": 1, "the rest": 3}, "shares_within_0.3_eV_of_the_conduction_band_bottom_percent": {"Fe 3d": 84, "O 2p": 8, "Mo 4d": 6, "the rest": 1}, "shares_of_the_highest_filled_state_percent": {"O 2p": 86, "Fe 3d": 10, "Mo 4d": 1, "the rest": 3}, "shares_of_the_lowest_empty_state_percent": {"Fe 3d": 83, "O 2p": 8, "Mo 4d": 8, "the rest": 2}, "other_spins_edge_below_the_valence_band_top_eV": 0.23, "other_spins_edge_above_the_conduction_band_bottom_eV": 1.38, "top_and_bottom_have_opposite_spins": true}, "ground_state": {"method": "r²SCAN+U", "program": "our DFT code", "energy_above_hull_meV_per_atom": 19, "magnetic_order": "ferromagnetic", "kind_of_order_is_decided_in_this_method": false}, "notes_on_the_results": {"notes": ["The remaining notes are on the crystal's structure and ground state.", "The magnetic order is undecided, since the lowest states are too close to rank with confidence. The spins lie 9.0 Å or more apart and hardly couple, so they would be paramagnetic at all but the lowest temperatures."]}, "run_times": {"this_property": ["Our DFT code, r²SCAN+U single point with density of states (80 atoms, 3×3×3 k-mesh, 6×6×6 k-mesh for the density of states, spin-polarised): 10 min on 16 vCPUs (AMD EPYC)."]}}